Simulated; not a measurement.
{"formula": "GeSiS3", "space_group": "P2_1/c", "property": "point defect", "of": {"defect": "Al on Si's site"}, "method": {"name": "r²SCAN+rVV10 supercell at one k-point, searched from several starting structures in PBEsol, corrected for its size, and set against HSE06's band edges", "program": "VASP 6.6.1, with our DFT code for the band edges and the permittivity, and pydefect 0.10.1 for the correction", "known_error": "Twenty-four acceptors' levels were 0.26 eV from measured ones on average, and mostly too deep, and localised holes were up to 0.8 eV too deep; formation energies were 0.5 eV off for Schottky and Frenkel pairs, nearly all in halides, and a like calculation of neutral oxygen vacancies was 0.8 eV off."}, "notes": ["Charges from +1 to −1 were calculated, in a supercell of 60 atoms whose images lie 10.5 Å apart. There, at one mean-value k-point, away from Γ, VASP relaxed eight defect structures with PBEsol, and then, with r²SCAN+rVV10, the best at each charge that the defect held. A relaxation stops, often at its first step in the second functional, once it is predicted to gain under 4 meV more in the first or 8 meV in the second, and that gain is counted. One that runs out of steps may have up to 50 meV left. The size correction (after Kumagai and Oba) uses a static permittivity of 5.9 to 14.5 by axis.", "The remaining notes are on the crystal's structure and ground state.", "The gap in r²SCAN+rVV10 is typically 20 to 30% too narrow, by our tests."], "caution": "Some of these results are doubtful; see the notes after them.", "values": {"host_band_gap_eV": 2.9, "stable_charges": [0, -1], "further_charges_may_be_stable": true, "transition_levels": [{"charges": "0/-1", "above_valence_band_eV": 0.64, "below_conduction_band_eV": 2.26, "kind": "hole localised at the defect"}], "formation_energy_with_fermi_level_at_valence_band_top_eV": {"0": 0.87, "-1": 1.51}, "formation_energy_with_fermi_level_in_mid_gap_eV": 0.06, "growth_for_these_energies": {"favours_the_defect": "most", "chemical_potentials_from_elements_at_0_K_eV": {"Al": -2.25, "Si": -1.06}, "in_equilibrium_with": ["the phases into which the crystal would decompose, in its place", "elemental Ge", "solid SiS₂ from the Materials Project", "solid GeSiS₄ from Alexandria", "solid Al₂S₃ from the Materials Project"]}, "unpaired_electrons": {"0": 1, "-1": 0}}, "structure": {"cell": {"a": 7.05, "b": 10.491, "c": 6.562, "beta": 107.14}, "sites": [["Ge", "4e", 0.1244, 0.0429, 0.2774], ["Si", "4e", 0.3083, 0.7245, 0.4861], ["S", "4e", 0.0492, 0.664, 0.9], ["S", "4e", 0.2169, 0.5296, 0.4398], ["S", "4e", 0.5084, 0.7355, 0.8039]], "relaxed_in": "r²SCAN+rVV10", "starting_structure": "a calculated one from the Alexandria database"}, "ground_state": {"method": "r²SCAN+rVV10", "program": "our DFT code", "energy_above_hull_meV_per_atom": 26, "magnetic_order": "none"}, "notes_on_the_results": {"notes": ["Aligned by the mean electrostatic potential, HSE06's valence-band top lies 0.27 eV below r²SCAN+rVV10's, and its conduction-band bottom 0.30 eV above r²SCAN+rVV10's, whose gap is 2.33 eV with the supercell's settings. Unless it is said below, a deep level stays put while those edges move, so its depth changes by that edge's shift.", "At the level (0/−1) the hole is localised on and around one Ge (one with 3 S neighbours). Its energy is taken from the orbital that it empties, in the distorted cell with that orbital filled, since r²SCAN would spread it out, and moves with the valence-band top from r²SCAN to HSE06. In our tests holes that spread this far over their neighbours came out 0.2 to 0.3 eV too deep in a cell of the usual size. It isn't known whether the defect can turn positive, since no starting structure put a second hole into the first one's distortion.", "At a charge of −1, it has 4 S at 2.23 to 2.25 Å, where Si had 4 S at 2.10 to 2.15 Å. At a charge of 0 the defect has the localised hole. 37% of its orbital is on one Ge, with 37% in all on three S nearby. The Ge's 3 bonds to S, of 2.38 to 2.63 Å, shorten by 0.13 Å. The Ge moves 0.31 Å relative to those neighbours.", "These energies put the crystal 26 meV per atom above its competing phases of other formulas, which is within the functional's error, so it is taken as level with them, which narrows the chemical potentials' range or fixes them.", "The following capture's numbers are only for information, and aren't settled, since the carrier is loosely trapped, and in GaN such a one's emission came out 0.8 eV too low. At a charge of 0 the defect can capture an electron from the conduction-band bottom, which frees 2.26 eV. The atoms then move, by 4.5 amu^½ Å in mass-weighted distance, and give 0.60 eV to phonons, so the emission peaks at 1.66 eV. Of that relaxation, 0.14 eV is the correction for the cell's size, mostly for the ions' polarisation beyond it. The motion and its forces are only those within the cell. By the forces that set off that motion, the phonons' mean energy is 34 meV, and so the Huang–Rhys factor is 17. That makes the band 0.34 eV wide at half its height in the cold, and 0.44 eV at 300 K. The two states' parabolas cross 1.2 eV up, which is the classical barrier to capture without light. Any error in HSE06's gap passes into these energies.", "By this method a hole also traps itself in the perfect crystal, by perhaps 0.18 eV, so no more than the rest of its depth binds it to the defect.", "With the Fermi level less than 1.39 eV below the conduction-band bottom its energy is below zero, so it would form until it had pushed the Fermi level back.", "Only the nearest neighbours are listed, so longer bonds may be left out. HSE06 often makes so wide a gap too narrow, by a few tenths of an eV or, in the widest, by over 2 eV, so levels may lie further from one edge or both than is given, and one just inside the true gap may be missed. The edges' error also passes into the formation energies of charged states, and of those with a shallow or localised carrier."]}, "run_times": {"this_property": ["Our DFT code, r²SCAN single point, 2 runs (20 atoms): 10 s (24 k-points) and 17 s (90 k-points) on 4 vCPUs (Intel Xeon 6975P-C).", "Our DFT code, r²SCAN single point with band energies, 3 runs (20 atoms, 24 k-points): from 11 s (bands at 17 k-points) to 36 s (bands at 78 k-points) on 4 vCPUs, summing to 65 s.", "Our DFT code, r²SCAN single point with band energies (20 atoms, 48 k-points, bands at 4 k-points): 3 s on one H100 GPU.", "Our DFT code, HSE06 single point with band energies (20 atoms, 24 k-points, bands at 2 k-points): 3.9 min on 16 vCPUs (AMD EPYC).", "Our DFT code, r²SCAN DFPT Γ-point phonons, permittivity and Born charges with their ground state (20 atoms, 32 k-points, further k-points of its own for the field's response): 2.5 min on 4 vCPUs (AMD EPYC 9R45).", "pydefect, finite-size charge corrections, 17 runs: 2 to 5 s each on 4 vCPUs (AMD EPYC), summing to 56 s.", "Its runs, timed or not, include those on the perfect crystal, and any on an element, but not those behind its hull of competing phases."]}}